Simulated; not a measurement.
{"formula": "Rb3TlF6", "space_group": "I4/mmm", "property": "elastic stiffness", "method": {"name": "r²SCAN, from the stresses under small strains with the atoms relaxed, at 0 K", "program": "dft", "known_error": "In our tests of r²SCAN on semiconductors and insulators without moments, the bulk modulus was typically 6% from the measured one (167 crystals), and the shear modulus 4%, mostly too high (57)."}, "notes": ["The values leave out spin–orbit coupling.", "The remaining notes are on the crystal's structure and ground state.", "A real form can lie above another if it is made at high pressure or temperature. DFT can also misrank two forms, as r²SCAN puts rutile above anatase, and hcp Co above bcc.", "The gap of a halide in r²SCAN is typically 25 to 35% too narrow, by our tests."], "caution": "Some of these results are doubtful; see the notes after them.", "structure": {"cell": {"a": 6.819, "c": 9.742}, "sites": [["Rb", "2a", 0, 0, 0], ["Rb", "4d", 0, 0.5, 0.25], ["Tl", "2b", 0, 0, 0.5], ["F", "4e", 0, 0, 0.269], ["F", "8j", 0.1876, 0.5, 0]], "relaxed_in": "r²SCAN", "starting_structure": "a calculated one from the Materials Project"}, "values": {"bulk_modulus_GPa": null, "shear_modulus_GPa": null, "young_modulus_GPa": null, "poisson_ratio": null, "elastically_stable": null, "elastic_constants_GPa": null, "density_g_per_cm3": 4.21}, "ground_state": {"method": "r²SCAN", "program": "dft", "energy_above_hull_meV_per_atom": 103, "magnetic_order": "none"}, "notes_on_the_results": {"notes": ["A strain of about 1% moves atoms by up to 0.35 Å, and that cell ends about 6 meV per atom below the relaxed crystal. So the crystal is unstable, or only a small barrier keeps it from a lower structure, and there are no reliable elastic constants. Atoms of the site F1, counting that element's sites in the structure's order, move furthest, one of them roughly along a, under the strain ε₂ = +1%, ε₅ = −1.5% (x along a and y in the plane of a and b).", "A linear fit to the stresses all the same gives, in GPa, C₁₁ = 34.8, C₁₂ = 10.0, C₁₃ = 21.7, C₃₃ = 96.9, C₄₄ = −17.5, C₆₆ = −9.7 (atoms relaxed under strains of about 1%, x along a and y in the plane of a and b). By those the crystal would be mechanically unstable, but such a fit can't show that it is. These numbers may be far off, and don't count as results.", "That fit includes the lower structure's stress, so its numbers aren't this crystal's.", "The remaining notes are on the crystal's structure and ground state.", "The crystal lies 103 meV per atom above another structure of this formula, one built by analogy with a form of Rb₃TlCl₆, in space group P2_1/c."]}, "run_times": {"this_property": ["r²SCAN relaxation in a fixed cell for the elastic constants, 2 runs (10 atoms, 75 k-points, 7 steps): 12 to 15 s each on 16 vCPUs (AMD EPYC).", "r²SCAN relaxation in a fixed cell for the elastic constants, 2 runs (10 atoms, 75 k-points, 4 steps): 14 to 16 s each on 4 vCPUs (AMD EPYC).", "Together these used 9.2 vCPU-minutes."]}}